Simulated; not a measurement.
{"material": "Al₀.₄₃₇₅Ga₀.₅₆₂₅As/Ge on GaAs(110)", "family": "junctions between semiconductors of different families", "design": {"substrate": "GaAs", "face": "110", "first": "Al0.4375Ga0.5625As", "second": "Ge"}, "junction": "Al₀.₄₃₇₅Ga₀.₅₆₂₅As/Ge on GaAs(110)", "substrate": "GaAs", "face": "110", "method": "VASP. Each layer is strained to the substrate's lattice and relaxed in r²SCAN+rVV10. Its band edges are HSE06's, plus the shift that spin–orbit coupling gives the valence edge in r²SCAN. A superlattice of the two, relaxed in r²SCAN, lines them up. An alloy's conduction edge is the centre of its lowest unfolded valley. Its valence edge comes from the centre of its cell's three top levels, split again by the standard three-band formula, with its parents' calculated splitting under this strain and the cell's own strength of spin–orbit coupling.", "check_against_measurements": {"summary": "Against 14 measured junctions between families, the barrier for holes missed by 0.38 eV on average and by up to 0.75. Ten have germanium or its tin alloy as one side, six of them from one laboratory, and all ten steps came out too large in size. Only two join a III–V to a II–VI, and both came out about 0.2 eV too small. The other two, with silicon and copper chloride, came out 0.6 eV too small, and silicon-rich layers were left out of these rules after that was seen. Ten were measured on (001), where the offset depends on the interface's make-up, and all were calculated on (110). Barriers for electrons missed by 0.34 on average, their changes were no better than predicting none, and the gaps weren't scored.", "properties": {"barrier for holes": {"bar": "missed, with values 0.38 eV off on average against a bar of 0.34, though its error in a change is 0.17 where predicting no change has 0.49", "least_change_taken_as_resolved": "0.65 eV"}}, "failed": {"barrier for electrons": "an error in a change of 0.34 eV, against a bar of 0.17 and 0.33 for predicting no change"}}, "limits": "The atoms are at rest and the interfaces abrupt. Each layer is taken as coherent and uniform, whether or not it could be grown so. This method's gaps are mostly too small, by up to about 0.3 eV in cubic III–V compounds, 0.5 in cubic II–VI ones and 0.9 in ZnO, so it can close a narrow gap that is really open. Real interfaces between families mix and dope each other, which is left out. Against the centre of the top levels in cells of 256 atoms, in r²SCAN without spin–orbit coupling, an alloy's valence edge was mostly within 0.04 eV, but up to 0.12 too low in alloys of very unlike anions, whose highest, partly localised level lay up to 0.18 above it. The small cell also mixes the valleys, so the conduction edge can lie 0.3 eV above the cell's lowest level, and is then uncertain by about 0.1.", "definition": "A barrier is the step in energy that a carrier meets in passing from the first layer into the second, as the mean of the superlattice's two interfaces. For electrons it is the second layer's conduction edge less the first's, and for holes the first layer's valence edge less the second's.", "barriers_eV": {"HSE06": {"electrons": -0.335, "holes": -0.881}, "HSE06 with spin–orbit coupling": {"electrons": -0.335, "holes": -0.875}}, "alignment_as_calculated": "of type I, with both carriers in the second layer, though its smaller barrier is near enough to zero for the method's error to change the type", "first_layer": {"material": "Al0.4375Ga0.5625As", "cell": "one special quasirandom structure of 32 atoms", "unstrained_a_by_Vegards_law_A": 5.657, "mean_strain_in_plane_percent": -0.11, "strain_along_growth_axis_percent": 0.04, "mean_tensile_stress_in_plane_GPa": -0.2, "mean_bond_lengths_A": {"Al–As": 2.448, "Ga–As": 2.448}, "band_gap_eV": {"HSE06": 2.023, "HSE06 with spin–orbit coupling": 1.921}, "HSE06_valleys_above_conduction_edge_eV": {"Γ": [0.0], "X": [0.03, 0.03, 0.02], "Δ": [0.09, 0.09, 0.08], "L": [0.17, 0.17, 0.17, 0.17]}, "splitting_of_top_two_valence_bands_from_its_parents_under_this_strain_eV": 0.009, "small_cells_own_highest_level_above_the_valence_edge_eV": -0.001, "structure_before_relaxing": {"cell_A": [[7.992, 0.0, 0.0], [0.0, 11.302, 0.0], [0.0, 0.0, 8.005]], "symbols": ["Al", "As", "Al", "As", "Ga", "As", "Ga", "As", "Al", "As", "Al", "As", "Ga", "As", "Al", "As", "Al", "As", "Ga", "As", "Ga", "As", "Ga", "As", "Ga", "As", "Al", "As", "Ga", "As", "Ga", "As"], "positions_A": [[0.0, 0.0, 1.001], [0.0, 1.413, 3.002], [1.998, 2.826, 3.002], [1.998, 4.238, 1.001], [0.0, 0.0, 5.003], [0.0, 1.413, 7.005], [1.998, 2.826, 7.005], [1.998, 4.238, 5.003], [0.0, 5.651, 1.001], [0.0, 7.064, 3.002], [1.998, 8.476, 3.002], [1.998, 9.889, 1.001], [0.0, 5.651, 5.003], [0.0, 7.064, 7.005], [1.998, 8.476, 7.005], [1.998, 9.889, 5.003], [3.996, 0.0, 1.001], [3.996, 1.413, 3.002], [5.994, 2.826, 3.002], [5.994, 4.238, 1.001], [3.996, 0.0, 5.003], [3.996, 1.413, 7.005], [5.994, 2.826, 7.005], [5.994, 4.238, 5.003], [3.996, 5.651, 1.001], [3.996, 7.064, 3.002], [5.994, 8.476, 3.002], [5.994, 9.889, 1.001], [3.996, 5.651, 5.003], [3.996, 7.064, 7.005], [5.994, 8.476, 7.005], [5.994, 9.889, 5.003]]}, "structure_after_relaxing": {"cell_A": [[7.992, 0.0, 0.0], [0.0, 11.302, 0.0], [0.0, 0.0, 8.003]], "symbols": ["Al", "As", "Al", "As", "Ga", "As", "Ga", "As", "Al", "As", "Al", "As", "Ga", "As", "Al", "As", "Al", "As", "Ga", "As", "Ga", "As", "Ga", "As", "Ga", "As", "Al", "As", "Ga", "As", "Ga", "As"], "positions_A": [[-0.002, -0.001, 1.0], [0.001, 1.414, 3.0], [2.0, 2.827, 3.003], [1.996, 4.237, 1.001], [-0.002, 0.004, 5.004], [-0.0, 1.415, 7.005], [1.999, 2.829, 7.0], [1.998, 4.239, 5.002], [-0.0, 5.651, 0.999], [0.001, 7.062, 3.001], [1.997, 8.476, 3.002], [1.998, 9.889, 1.001], [-0.001, 5.65, 5.004], [0.001, 7.064, 7.003], [1.997, 8.48, 7.002], [1.999, 9.89, 5.002], [3.997, -0.001, 1.0], [3.995, 1.412, 3.001], [5.992, 2.825, 3.004], [5.996, 4.236, 1.0], [3.997, 0.005, 5.004], [3.996, 1.413, 7.004], [5.992, 2.827, 7.0], [5.994, 4.238, 5.002], [3.998, 5.647, 0.999], [3.996, 7.063, 3.002], [5.995, 8.473, 3.001], [5.994, 9.888, 1.001], [3.997, 5.649, 5.004], [3.994, 7.064, 7.002], [5.993, 8.475, 7.001], [5.993, 9.888, 5.001]]}}, "second_layer": {"material": "Ge", "cell": "four atoms", "unstrained_a_by_Vegards_law_A": 5.65, "mean_strain_in_plane_percent": 0.02, "strain_along_growth_axis_percent": 0.04, "mean_tensile_stress_in_plane_GPa": -0.0, "mean_bond_lengths_A": {"Ge–Ge": 2.447}, "band_gap_eV": {"HSE06": 0.806, "HSE06 with spin–orbit coupling": 0.711}, "HSE06_valleys_above_conduction_edge_eV": {"L": [0.0, 0.0, -0.0, -0.0], "Γ": [0.08], "Δ": [0.24, 0.24, 0.24], "X": [0.44, 0.44, 0.44]}, "r2SCAN_splitting_of_top_two_valence_bands_eV": 0.002, "structure_before_relaxing": {"cell_A": [[3.996, 0.0, 0.0], [0.0, 5.651, 0.0], [0.0, 0.0, 3.995]], "symbols": ["Ge", "Ge", "Ge", "Ge"], "positions_A": [[0.0, 0.0, 0.999], [0.0, 1.413, 2.996], [1.998, 2.826, 2.996], [1.998, 4.238, 0.999]]}, "structure_after_relaxing": {"cell_A": [[3.996, 0.0, 0.0], [0.0, 5.651, 0.0], [0.0, 0.0, 3.997]], "symbols": ["Ge", "Ge", "Ge", "Ge"], "positions_A": [[0.0, 0.0, 0.999], [-0.0, 1.413, 2.998], [1.998, 2.826, 2.998], [1.998, 4.238, 0.999]]}}, "superlattice_before_relaxing": {"cell_A": [[7.992, 0.0, 0.0], [0.0, 11.302, 0.0], [0.0, 0.0, 31.994]], "symbols": ["Al", "As", "Al", "As", "Ga", "As", "Ga", "As", "Al", "As", "Al", "As", "Ga", "As", "Al", "As", "Al", "As", "Ga", "As", "Ga", "As", "Ga", "As", "Ga", "As", "Al", "As", "Ga", "As", "Ga", "As", "Al", "As", "Al", "As", "Ga", "As", "Ga", "As", "Al", "As", "Al", "As", "Ga", "As", "Al", "As", "Al", "As", "Ga", "As", "Ga", "As", "Ga", "As", "Ga", "As", "Al", "As", "Ga", "As", "Ga", "As", "Ge", "Ge", "Ge", "Ge", "Ge", "Ge", "Ge", "Ge", "Ge", "Ge", "Ge", "Ge", "Ge", "Ge", "Ge", "Ge", "Ge", "Ge", "Ge", "Ge", "Ge", "Ge", "Ge", "Ge", "Ge", "Ge", "Ge", "Ge", "Ge", "Ge", "Ge", "Ge", "Ge", "Ge", "Ge", "Ge", "Ge", "Ge", "Ge", "Ge", "Ge", "Ge", "Ge", "Ge", "Ge", "Ge", "Ge", "Ge", "Ge", "Ge", "Ge", "Ge", "Ge", "Ge", "Ge", "Ge", "Ge", "Ge", "Ge", "Ge", "Ge", "Ge", "Ge", "Ge"], "positions_A": [[7.99, 11.301, 1.0], [0.001, 1.414, 3.0], [2.0, 2.827, 3.003], [1.996, 4.237, 1.001], [7.99, 0.004, 5.004], [7.992, 1.415, 7.005], [1.999, 2.829, 7.0], [1.998, 4.239, 5.002], [7.991, 5.651, 0.999], [0.001, 7.062, 3.001], [1.997, 8.476, 3.002], [1.998, 9.889, 1.001], [7.991, 5.65, 5.004], [0.001, 7.064, 7.003], [1.997, 8.48, 7.002], [1.999, 9.89, 5.002], [3.997, 11.301, 1.0], [3.995, 1.412, 3.001], [5.992, 2.825, 3.004], [5.996, 4.236, 1.0], [3.997, 0.005, 5.004], [3.996, 1.413, 7.004], [5.992, 2.827, 7.0], [5.994, 4.238, 5.002], [3.998, 5.647, 0.999], [3.996, 7.063, 3.002], [5.995, 8.473, 3.001], [5.994, 9.888, 1.001], [3.997, 5.649, 5.004], [3.994, 7.064, 7.002], [5.993, 8.475, 7.001], [5.993, 9.888, 5.001], [7.99, 11.301, 9.003], [0.001, 1.414, 11.003], [2.0, 2.827, 11.007], [1.996, 4.237, 9.004], [7.99, 0.004, 13.007], [7.992, 1.415, 15.008], [1.999, 2.829, 15.003], [1.998, 4.239, 13.005], [7.991, 5.651, 9.003], [0.001, 7.062, 11.004], [1.997, 8.476, 11.005], [1.998, 9.889, 9.004], [7.991, 5.65, 13.007], [0.001, 7.064, 15.007], [1.997, 8.48, 15.006], [1.999, 9.89, 13.005], [3.997, 11.301, 9.004], [3.995, 1.412, 11.004], [5.992, 2.825, 11.007], [5.996, 4.236, 9.003], [3.997, 0.005, 13.007], [3.996, 1.413, 15.007], [5.992, 2.827, 15.003], [5.994, 4.238, 13.005], [3.998, 5.647, 9.002], [3.996, 7.063, 11.006], [5.995, 8.473, 11.004], [5.994, 9.888, 9.004], [3.997, 5.649, 13.007], [3.994, 7.064, 15.005], [5.993, 8.475, 15.004], [5.993, 9.888, 13.004], [0.0, 0.0, 17.006], [0.0, 1.413, 19.004], [1.998, 2.826, 19.004], [1.998, 4.238, 17.006], [0.0, 0.0, 21.003], [0.0, 1.413, 23.001], [1.998, 2.826, 23.001], [1.998, 4.238, 21.003], [0.0, 0.0, 25.0], [0.0, 1.413, 26.998], [1.998, 2.826, 26.998], [1.998, 4.238, 25.0], [0.0, 0.0, 28.996], [0.0, 1.413, 30.995], [1.998, 2.826, 30.995], [1.998, 4.238, 28.996], [0.0, 5.651, 17.006], [0.0, 7.064, 19.004], [1.998, 8.477, 19.004], [1.998, 9.889, 17.006], [0.0, 5.651, 21.003], [0.0, 7.064, 23.001], [1.998, 8.477, 23.001], [1.998, 9.889, 21.003], [0.0, 5.651, 25.0], [0.0, 7.064, 26.998], [1.998, 8.477, 26.998], [1.998, 9.889, 25.0], [0.0, 5.651, 28.996], [0.0, 7.064, 30.995], [1.998, 8.477, 30.995], [1.998, 9.889, 28.996], [3.996, 0.0, 17.006], [3.996, 1.413, 19.004], [5.994, 2.826, 19.004], [5.994, 4.238, 17.006], [3.996, 0.0, 21.003], [3.996, 1.413, 23.001], [5.994, 2.826, 23.001], [5.994, 4.238, 21.003], [3.996, 0.0, 25.0], [3.996, 1.413, 26.998], [5.994, 2.826, 26.998], [5.994, 4.238, 25.0], [3.996, 0.0, 28.996], [3.996, 1.413, 30.995], [5.994, 2.826, 30.995], [5.994, 4.238, 28.996], [3.996, 5.651, 17.006], [3.996, 7.064, 19.004], [5.994, 8.477, 19.004], [5.994, 9.889, 17.006], [3.996, 5.651, 21.003], [3.996, 7.064, 23.001], [5.994, 8.477, 23.001], [5.994, 9.889, 21.003], [3.996, 5.651, 25.0], [3.996, 7.064, 26.998], [5.994, 8.477, 26.998], [5.994, 9.889, 25.0], [3.996, 5.651, 28.996], [3.996, 7.064, 30.995], [5.994, 8.477, 30.995], [5.994, 9.889, 28.996]]}, "superlattice_after_relaxing": {"cell_A": [[7.992, 0.0, 0.0], [0.0, 11.302, 0.0], [0.0, 0.0, 31.994]], "symbols": ["Al", "As", "Al", "As", "Ga", "As", "Ga", "As", "Al", "As", "Al", "As", "Ga", "As", "Al", "As", "Al", "As", "Ga", "As", "Ga", "As", "Ga", "As", "Ga", "As", "Al", "As", "Ga", "As", "Ga", "As", "Al", "As", "Al", "As", "Ga", "As", "Ga", "As", "Al", "As", "Al", "As", "Ga", "As", "Al", "As", "Al", "As", "Ga", "As", "Ga", "As", "Ga", "As", "Ga", "As", "Al", "As", "Ga", "As", "Ga", "As", "Ge", "Ge", "Ge", "Ge", "Ge", "Ge", "Ge", "Ge", "Ge", "Ge", "Ge", "Ge", "Ge", "Ge", "Ge", "Ge", "Ge", "Ge", "Ge", "Ge", "Ge", "Ge", "Ge", "Ge", "Ge", "Ge", "Ge", "Ge", "Ge", "Ge", "Ge", "Ge", "Ge", "Ge", "Ge", "Ge", "Ge", "Ge", "Ge", "Ge", "Ge", "Ge", "Ge", "Ge", "Ge", "Ge", "Ge", "Ge", "Ge", "Ge", "Ge", "Ge", "Ge", "Ge", "Ge", "Ge", "Ge", "Ge", "Ge", "Ge", "Ge", "Ge", "Ge", "Ge"], "positions_A": [[7.99, 11.26, 1.002], [0.003, 1.332, 3.026], [2.001, 2.741, 3.009], [2.003, 4.186, 1.019], [7.99, -0.071, 5.026], [7.992, 1.34, 7.021], [1.999, 2.755, 7.0], [1.999, 4.163, 5.0], [7.994, 5.607, 1.004], [0.001, 6.981, 3.028], [1.999, 8.385, 3.009], [1.998, 9.833, 1.023], [7.991, 5.574, 5.026], [0.002, 6.991, 7.018], [1.997, 8.406, 6.999], [1.999, 9.814, 4.999], [3.998, 11.259, 1.001], [3.994, 1.328, 3.027], [5.991, 2.74, 3.009], [5.989, 4.188, 1.02], [3.998, -0.071, 5.027], [3.995, 1.338, 7.021], [5.992, 2.752, 7.001], [5.993, 4.162, 5.003], [3.996, 5.628, 0.972], [3.996, 6.979, 3.022], [5.993, 8.382, 3.01], [5.994, 9.831, 1.023], [3.997, 5.575, 5.021], [3.993, 6.99, 7.015], [5.993, 8.4, 7.0], [5.993, 9.813, 5.0], [7.99, 11.223, 9.012], [0.002, 1.336, 11.009], [2.0, 2.748, 10.996], [1.995, 4.162, 9.001], [7.988, -0.083, 13.009], [7.993, 1.371, 14.986], [1.998, 2.804, 15.031], [1.998, 4.154, 12.988], [7.991, 5.575, 9.011], [0.0, 6.986, 11.01], [1.997, 8.397, 10.99], [1.998, 9.814, 8.997], [7.989, 5.559, 13.006], [-0.005, 7.018, 14.981], [1.998, 8.437, 15.001], [1.999, 9.808, 12.98], [3.997, 11.223, 9.013], [3.994, 1.334, 11.011], [5.992, 2.746, 10.996], [5.997, 4.162, 8.999], [4.0, -0.083, 13.011], [3.995, 1.371, 14.986], [5.994, 2.8, 15.031], [5.993, 4.149, 12.989], [3.998, 5.571, 9.01], [3.996, 6.989, 11.011], [5.995, 8.394, 10.994], [5.994, 9.813, 9.001], [3.999, 5.56, 13.004], [4.001, 7.018, 14.98], [5.994, 8.457, 15.032], [5.993, 9.803, 12.987], [0.004, 0.024, 17.039], [-0.001, 1.503, 18.993], [1.998, 2.915, 19.008], [1.998, 4.266, 16.975], [-0.0, 0.08, 20.99], [-0.0, 1.492, 22.99], [1.998, 2.905, 23.004], [1.998, 4.318, 21.007], [-0.0, 0.08, 24.989], [-0.0, 1.492, 26.987], [1.997, 2.907, 27.004], [1.997, 4.317, 25.002], [-0.0, 0.097, 28.991], [-0.001, 1.439, 31.032], [1.998, 2.847, 30.947], [1.995, 4.333, 28.999], [-0.001, 5.675, 17.038], [0.002, 7.156, 18.993], [1.998, 8.573, 19.005], [1.998, 9.912, 16.966], [0.0, 5.732, 20.989], [0.0, 7.143, 22.99], [1.998, 8.557, 23.005], [1.998, 9.968, 21.009], [-0.0, 5.731, 24.989], [-0.0, 7.146, 26.984], [1.998, 8.559, 27.004], [1.998, 9.97, 25.003], [-0.0, 5.749, 28.986], [-0.001, 7.084, 31.03], [1.993, 8.497, 30.947], [1.999, 9.986, 28.999], [3.992, 0.024, 17.04], [3.997, 1.503, 18.993], [5.994, 2.916, 19.009], [5.994, 4.265, 16.975], [3.996, 0.08, 20.989], [3.996, 1.492, 22.99], [5.994, 2.905, 23.004], [5.994, 4.319, 21.008], [3.996, 0.081, 24.989], [3.996, 1.494, 26.986], [5.994, 2.907, 27.005], [5.994, 4.318, 25.003], [3.996, 0.099, 28.989], [3.996, 1.438, 31.03], [5.993, 2.848, 30.95], [5.996, 4.333, 29.001], [3.997, 5.675, 17.038], [3.994, 7.156, 18.993], [5.994, 8.566, 19.006], [5.994, 9.921, 16.976], [3.995, 5.732, 20.99], [3.995, 7.143, 22.991], [5.994, 8.556, 23.004], [5.994, 9.968, 21.007], [3.996, 5.731, 24.99], [3.996, 7.146, 26.986], [5.994, 8.559, 27.003], [5.993, 9.969, 25.002], [3.996, 5.741, 28.985], [3.996, 7.092, 31.018], [5.998, 8.498, 30.946], [5.992, 9.986, 28.998]]}, "run_times": ["r²SCAN+rVV10 relaxation of a strained layer in VASP, 2 runs (4 to 32 atoms): 121 to 371 s each on 16 vCPUs (AMD EPYC).", "r²SCAN and HSE06 levels of a strained layer in VASP, 2 runs (4 to 32 atoms): 413 to 900 s each on 16 vCPUs (AMD EPYC).", "r²SCAN levels of a strained layer, without and with spin–orbit coupling, in VASP, 2 runs (4 to 32 atoms): 45 to 442 s each on 16 vCPUs (AMD EPYC, Intel Xeon).", "r²SCAN relaxation of the superlattice in VASP (128 atoms): 1,641 s on 60 vCPUs (AMD EPYC)."]}